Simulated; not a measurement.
{"formula": "NiPd3S4", "space_group": "P4_2/m", "property": "Seebeck coefficient against doping and temperature", "of": {"carriers": "electrons"}, "method": {"name": "Boltzmann equation at a constant relaxation time, on HSE06's bands with spin–orbit coupling", "program": "The DFT code and BoltzTraP2 26.3.1", "known_error": "In our tests on 16 doped crystals with gaps under 1 eV in r²SCAN, it missed 66 measured coefficients by 20 μV/K in the median, and nine in ten by under 70. Our tests had bands that were fitted to HSE06's levels at fewer k-points."}, "notes": ["Each mass is that of one parabolic band with as many electrons and the same conductivity or Seebeck coefficient. Those are of the electrons alone, and count the undoped crystal's own among them.", "The values without an axis are for grains of all orientations side by side.", "While one sign of carrier conducts, the coefficient depends on how the relaxation time changes with energy, and not on its length. The second set of values has scattering in proportion to the density of states, which in doped crystals missed measurements by more, nearly always falling short, and sometimes had the wrong sign.", "Doping only moves the Fermi level in the static crystal's bands, which is crude at 10²¹ per cm³. Phonon drag and polarons are left out, and whether the crystal can be so doped or so heated isn't calculated."], "caution": "Some of these results are doubtful; see the notes after them.", "structure": {"cell": {"a": 6.399, "c": 6.544}, "sites": [["Ni", "2c", 0, 0.5, 0], ["Pd", "2e", 0, 0, 0.25], ["Pd", "4j", 0.4586, 0.2584, 0], ["S", "8k", 0.1802, 0.3202, 0.2237]], "relaxed_in": "r²SCAN", "starting_structure": "a calculated one, made by putting other elements into a structure from the Materials Project or the Crystallography Open Database and relaxing it with the learned potential PET-OMat"}, "values": {"net_doping_per_cm3": [1e+18, 1e+19, 1e+20, 1e+21], "seebeck_coefficient_microvolt_per_K": {"300 K": [-469, -272, -95, -33], "600 K": [-545, -348, -158, -60], "900 K": [-569, -397, -206, -84]}, "seebeck_coefficient_with_scattering_by_density_of_states_microvolt_per_K": {"300 K": [-446, -250, -76, 22], "600 K": [-516, -318, -129, 23], "900 K": [-544, -356, -162, 7]}, "seebeck_coefficient_by_axis_microvolt_per_K": {"a": {"300 K": [-466, -269, -93, -29], "600 K": [-541, -344, -154, -52], "900 K": [-568, -391, -200, -75]}, "c": {"300 K": [-501, -302, -115, -51], "600 K": [-577, -378, -184, -88], "900 K": [-576, -435, -242, -119]}}, "conductivity_over_relaxation_time_1e18_per_ohm_m_s": {"300 K": [0.047, 0.47, 4.7, 40], "600 K": [0.047, 0.47, 4.6, 38], "900 K": [0.048, 0.45, 4.5, 36]}, "conductivity_over_relaxation_time_by_axis_1e18_per_ohm_m_s": {"a": {"300 K": [0.064, 0.64, 6.2, 47], "600 K": [0.062, 0.62, 6.1, 45], "900 K": [0.063, 0.59, 5.7, 42]}, "c": {"300 K": [0.012, 0.13, 1.6, 25], "600 K": [0.016, 0.16, 1.8, 24], "900 K": [0.019, 0.18, 1.9, 24]}}, "undoped_seebeck_coefficient_microvolt_per_K": {"600 K": -294, "900 K": -344}, "undoped_seebeck_coefficient_with_scattering_by_density_of_states_microvolt_per_K": {"600 K": -619, "900 K": -547}, "undoped_seebeck_coefficient_by_axis_microvolt_per_K": {"a": {"600 K": -425, "900 K": -405}, "c": {"600 K": 269, "900 K": -61}}, "undoped_conductivity_over_relaxation_time_1e18_per_ohm_m_s": {"600 K": 0.00022, "900 K": 0.013}, "undoped_conductivity_over_relaxation_time_by_axis_1e18_per_ohm_m_s": {"a": {"600 K": 0.00027, "900 K": 0.016}, "c": {"600 K": 0.00012, "900 K": 0.007}}, "undoped_carriers_of_each_sign_per_cm3": {"600 K": 3100000000000000.0, "900 K": 2.2e+17}, "fermi_level_above_the_conduction_band_bottom_eV": {"300 K": [-0.08, -0.02, 0.08, 0.45], "600 K": [-0.21, -0.09, 0.07, 0.42], "900 K": [-0.35, -0.18, 0.03, 0.39]}, "conductivity_mass_in_electron_masses": {"300 K": [0.61, 0.6, 0.6, 0.71], "600 K": [0.61, 0.61, 0.61, 0.74], "900 K": [0.62, 0.62, 0.63, 0.79]}, "seebeck_mass_in_electron_masses": {"300 K": [0.83, 0.81, 0.73, 1.1], "600 K": [0.75, 0.74, 0.71, 1.0], "900 K": [0.73, 0.73, 0.73, 0.99]}, "highest_power_factor_over_relaxation_time_1e10_W_per_m_K2_s": {"300 K": 4.8, "600 K": 14, "900 K": 25}, "doping_at_that_power_factor_per_cm3": {"300 K": 4e+19, "600 K": 1e+21, "900 K": 1e+21}, "seebeck_coefficient_at_that_power_factor_microvolt_per_K": {"300 K": -151, "600 K": -60, "900 K": -84}, "with_a_coefficient_of_at_least_100_microvolt_per_K": {"highest_power_factor_over_relaxation_time_1e10_W_per_m_K2_s": {"600 K": 12, "900 K": 23}, "doping_at_that_power_factor_per_cm3": {"600 K": 1e+20, "900 K": 6e+20}, "seebeck_coefficient_at_that_power_factor_microvolt_per_K": {"600 K": -150, "900 K": -101}}, "gap_of_these_bands_eV": 1.06}, "ground_state": {"method": "r²SCAN", "program": "dft", "energy_above_hull_meV_per_atom": 0, "magnetic_order": "none"}, "notes_on_the_results": {"notes": ["HSE06's levels were calculated at every k-point. A rough fit to them, from r²SCAN's bands, served only to choose the first of those k-points.", "The bands have a gap of 1.06 eV, against a gap of 0.26 eV in r²SCAN with spin–orbit coupling.", "Within 0.3 eV of their bottom, the conduction bands have minima at Γ (one valley).", "The sums count the calculated bands' states within 1.2 eV of the band edges, with BoltzTraP2's limit on the Fermi function's argument (fd._FD_XMAX) set to 60. For the second set, our script finds the mean squared velocity at each energy in bins of 0.005 meV, on up to eight randomly shifted k-meshes.", "BoltzTraP2 interpolated the bands from 114 k-points that symmetry leaves distinct, and misses further points near the edges by about 3 meV. As a check, the sums were repeated with those further points in the interpolation, with other random shifts. That changes the given tables of Seebeck coefficients and conductivities by 5% or less, with a coefficient's size taken as at least 86 μV/K and at most 500.", "The undoped crystal's own electrons and holes change the coefficient by 10 μV/K or more up to 10¹⁸ per cm³ at 900 K, and the second set's often at heavier doping and lower temperature too. Those values hang on the gap, and on giving electrons and holes the same relaxation time.", "The undoped values hang on the gap, and the coefficient above all on the assumption that electrons and holes have the same relaxation time. At 600 K they hold only for a perfect crystal, since a real one's defects can outnumber so few carriers. At 300 K so few carriers cross the gap that they aren't given.", "The highest power factor is sought among the dopings of 10¹⁷ to 10²¹ per cm³ that give the coefficient the carriers' own sign, and leave the Fermi level within 0.5 eV of the gap. At 600 and 900 K it is still rising at one of those limits. At 600 and 900 K its coefficient is under 100 μV/K in size, so the carriers' own conduction of heat would leave a poor thermoelectric.", "The remaining notes are on the crystal's structure and ground state.", "In r²SCAN, a gap as narrow as this crystal's is often half the real one, or less."]}, "run_times": {"this_property": ["r²SCAN+SOC single point with band energies, 7 runs (16 atoms, 96 k-points): from 17 s (bands at 6 k-points) to 71 s (bands at 41 k-points) on 16 vCPUs (Intel Xeon), summing to 4.0 min.", "Gaussian-process model of a hybrid's correction to the bands, 5 runs: 1 to 2 s each on 4 vCPUs (AMD EPYC), summing to 7 s.", "HSE06+SOC single point with band energies, 9 runs (16 atoms, 3×3×3 k-mesh, bands at 6 k-points, light settings): 43 s to 1.9 min each on 32 vCPUs, summing to 12 min.", "HSE06+SOC single point with band energies, 5 runs (16 atoms, 3×3×3 k-mesh, bands at 31 k-points, light settings): 3.0 to 10 min each on 32 vCPUs (Intel Xeon), summing to 34 min.", "BoltzTraP2, band interpolation and Boltzmann transport, 2 runs (16 atoms, 17 bands): 20 s (114 irreducible k-points) and 21 s (150 irreducible k-points) on 4 vCPUs (Intel Xeon).", "BoltzTraP2, band interpolation and search for valleys (16 atoms, 17 bands, 114 irreducible k-points): 4 s on 4 vCPUs (Intel Xeon).", "Together these used 25 vCPU-hours."]}}